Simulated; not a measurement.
{"formula": "Pt2Si", "space_group": "P-62m", "property": "dilute substitutional solute", "of": {"solute": "Bi"}, "method": {"name": "r²SCAN supercell, relaxed in a fixed cell and corrected for its strain", "program": "dft", "known_error": "In pure non-magnetic metals, plain r²SCAN missed 22 measured heats of solution by 0.13 eV on average and up to 0.5, 32 changes of volume by 0.6 Å³ and up to 3.8, with transition metals' the worst, and 18 bindings with a vacancy by 0.07 eV and up to 0.2, and all three heats at saturation were 0.3 to 0.7 eV too high; no compound was checked."}, "notes": ["One atom of Bi took the place of one of Pt or Si in a supercell of 54 atoms that repeats every 9.7 Å, and the atoms were relaxed in the fixed cell. Each of four unlike sites was calculated.", "An element's sites are numbered in the order in which the structure lists them.", "The values leave out spin–orbit coupling.", "The remaining notes are on the crystal's structure and ground state.", "A real form can lie above another if it is made at high pressure or temperature. DFT can also misrank two forms, as r²SCAN puts rutile above anatase, and hcp Co above bcc."], "structure": {"cell": {"a": 6.473, "c": 3.612}, "sites": [["Pt", "3f", 0.3814, 0, 0], ["Pt", "3g", 0.7238, 0, 0.5], ["Si", "1a", 0, 0, 0], ["Si", "2d", "1/3", "2/3", 0.5]], "relaxed_in": "r²SCAN", "starting_structure": "a calculated one from the Materials Project"}, "values": {"heat_of_solution_from_its_element_eV": null, "heat_of_solution_at_saturation_eV": null, "change_of_volume_Å3_per_solute_atom": null}, "ground_state": {"method": "r²SCAN", "program": "dft", "energy_above_hull_meV_per_atom": 122, "magnetic_order": "none"}, "notes_on_the_results": {"notes": ["With the Bi on Pt1, a check fails. Of the 21 atoms over 5.0 Å away, it moves 2 by more than the 0.5 Å that is allowed. The largest such move is Si's 0.86 Å, so the supercell may be too small for it, or the crystal unstable. The crystal itself has a lower form, into which the defect lets it relax. With the atom put back, the supercell of 54 atoms relaxes to 15 meV per atom under the crystal, or 0.80 eV in all. There Si has moved furthest, by 0.90 Å, and to within 0.1 Å the space group is P-3. It seems to shift the Fermi level of so small a supercell, which can make its energy far too high. With the Bi on Pt2, a check fails. Of the 19 atoms over 5.0 Å away, it moves 2 by more than the 0.5 Å that is allowed. The largest such move is Si's 1.27 Å, so the supercell may be too small for it, or the crystal unstable. The crystal itself has a lower form, into which the defect lets it relax. With the atom put back, the supercell of 54 atoms relaxes to 15 meV per atom under the crystal, or 0.80 eV in all. There Si has moved furthest, by 0.90 Å, and to within 0.1 Å the space group is P-3. It seems to shift the Fermi level of so small a supercell, which can make its energy far too high. With the Bi on Si2, a check fails. Of the 18 atoms over 5.2 Å away, it moves 3 by more than the 0.5 Å that is allowed. The largest such move is Si's 0.90 Å, so the supercell may be too small for it, or the crystal unstable. The crystal itself has a lower form, into which the defect lets it relax. With the atom put back, the supercell of 54 atoms relaxes to 15 meV per atom under the crystal, or 0.80 eV in all. There Si has moved furthest, by 0.90 Å, and to within 0.1 Å the space group is P-3. It seems to shift the Fermi level of so small a supercell, which can make its energy far too high. With the Bi on Si1, a check fails. The crystal itself has a lower form, into which the defect lets it relax. With the atom put back, the supercell of 54 atoms relaxes to 15 meV per atom under the crystal, or 0.80 eV in all. There Si has moved furthest, by 0.90 Å, and to within 0.1 Å the space group is P-3. So the numbers below are only as calculated, and none counts as a value.", "Its heat of solution on Pt1 is 1.77 eV, counted from rhombohedral Bi (space group R-3m). By these energies the host lies above a mixture of other phases, and so can't grow in equilibrium. The conditions that those would set stand in for its growth, with a chemical potential, counted from the element at 0 K, of −0.65 eV for Pt. The heat would be 1.77 eV on Pt2, 2.06 eV on Si2 and 2.72 eV on Si1. At saturation the heat on Pt1 is 1.86 eV, with chemical potentials, counted from the elements at 0 K, of −0.09 eV for Bi and −0.65 eV for Pt, in equilibrium with solid Pt₅Si₂ from our own calculations, solid Pt₆Si₅ from the Materials Project and solid PtBi₂ from the Materials Project. That heat depends on how stable solid Pt₅Si₂ really is, for which only a predicted structure was used. The higher the heat at saturation, the less dissolves. The host lies 49 meV per atom above its competing phases of other formulas, and is taken as level with them for the chemical potentials, which is a convention: setting them by the host and some of those phases could move a heat by many times that much.", "With the Bi on Pt1, relaxing moves the nearest atoms: 5 Si by 0.01 to 0.93 Å outwards; 6 Pt by between 0.16 Å inwards and 0.14 Å outwards. The Bi ends 1.30 Å off the site, and as nearest neighbours has 6 Pt at 2.75 to 2.83 Å and 3 Si at 3.09 to 3.27 Å. By the cell's stress and the host's bulk modulus, each atom of Bi would swell the crystal by 11.4 Å³, or 78% of a mean atom's volume. For the fixed cell's strain, 0.08 eV has been taken off its energy there. For a large misfit, larger cells changed the heats by up to 0.2 eV in our three tests, and may change them by more. The solute is set against the supercell relaxed without it, which lies 0.80 eV under the undistorted crystal. This state has no moments, and no run started with one on the solute.", "No site between the atoms was calculated. Each cell was relaxed again after the Bi had been pushed 0.3 Å off its place, so that no symmetry could hold it. That lowered the cell's energy by 0.77 eV for the lone Bi on Pt1, 2.21 eV for the lone Bi on Pt2 and 0.94 eV for the lone Bi on Si1, and the results above are for those forms. A lower form may still have been missed. Zero-point motion and the entropy of vibrations are left out.", "The remaining notes are on the crystal's structure and ground state.", "The crystal lies 122 meV per atom above another structure of this formula, a measured one (COD 1539010) in space group I4/mmm."]}, "run_times": {"this_property": ["Choice of a supercell: 3 s on 16 vCPUs (AMD EPYC).", "r²SCAN single point (9 atoms, 1,050 k-points): 90 s on 4 vCPUs (Intel Xeon 6975P-C).", "r²SCAN single point, 23 runs: from 29 s (9 atoms, 1,050 k-points) to 4.0 min (54 atoms, 175 k-points) on 16 vCPUs (AMD EPYC), summing to 48 min.", "r²SCAN relaxation in a fixed cell, 15 runs (54 atoms, 3×3×3 k-mesh): from 35 s (6 steps) to 4.2 min (21 steps) on 16 vCPUs (AMD EPYC), summing to 28 min.", "Together these used 20 vCPU-hours.", "Its runs, timed or not, include those on the perfect crystal, but not any shared ones behind its elements' energies and its competing phases."]}}